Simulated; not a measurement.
{"formula": "Ni2PtS6", "space_group": "C2/m", "property": "effective masses", "method": {"name": "r²SCAN+rVV10 without spin–orbit coupling or phonons, as the bare bands' conductivity masses, averaged over each edge's carriers at 300 K", "program": "The DFT code and BoltzTraP2 26.3.1", "known_error": "We have no test on the edges of a gap that may lie between d levels, whose masses depend strongly on the functional."}, "notes": ["A carrier's mass is the harmonic mean over directions.", "The distance to the next band is the least at one k-point, among the states within 0.1 eV of the edge.", "Coordinates of k are in the reciprocal axes of the conventional cell."], "caution": "Some of these results are doubtful; see the notes after them.", "values": {"electron_mass_mₑ": 0.62, "electron_masses_by_direction_mₑ": {"normal to the ab plane": 0.43, "along b": 0.77, "along a": 0.82}, "electron_mass_within_layers_mₑ": 0.56, "electron_density_of_states_mass_mₑ": 1.3, "effective_density_of_conduction_states_at_300_K_per_cm3": 3.6e+19, "conduction_bottom_at": "near k = (0, 0.5, 0)", "distance_to_the_next_conduction_band_eV": 0.24, "hole_mass_mₑ": 1.2, "hole_masses_by_direction_mₑ": {"at 4° from a": 0.75, "along b": 1.3, "at 4° from the normal to the ab plane": 2.1}, "hole_mass_within_layers_mₑ": 1.6, "hole_density_of_states_mass_mₑ": 3.6, "effective_density_of_valence_states_at_300_K_per_cm3": 1.7e+20, "valence_top_at": "near k = (0.04, 0.07, 0.24)", "distance_to_the_next_valence_band_eV": 0.18}, "structure": {"cell": {"a": 11.087, "b": 3.383, "c": 9.53, "beta": 114.74}, "sites": [["Ni", "4i", 0.3306, 0, 0.662], ["Pt", "2a", 0, 0, 0], ["S", "4i", 0.019, 0, 0.2577], ["S", "4i", 0.3168, 0, 0.421], ["S", "4i", 0.3366, 0, 0.903]], "relaxed_in": "r²SCAN+rVV10", "starting_structure": "a calculated one from the Alexandria database"}, "ground_state": {"method": "r²SCAN+rVV10", "program": "dft", "energy_above_hull_meV_per_atom": 97, "magnetic_order": "none"}, "notes_on_the_results": {"notes": ["The gap of these bands, 0.13 eV, is well under HSE06's with spin–orbit coupling, 0.57, but HSE06 can overstate the gaps of such compounds, so either may be the nearer.", "The remaining notes are on the crystal's structure and ground state.", "In r²SCAN+rVV10, a gap as narrow as this crystal's is often half the real one, or less."]}, "run_times": {"this_property": ["r²SCAN+rVV10 single point with band energies, 5 runs (9 atoms, 144 k-points): from 7 s (bands at 86 k-points) to 15 s (bands at 271 k-points) on 16 vCPUs (AMD EPYC), summing to 58 s.", "r²SCAN+rVV10 single point with band energies (9 atoms, 144 k-points, bands at 2 k-points): 11 s on 4 vCPUs (AMD EPYC).", "BoltzTraP2, band interpolation and Boltzmann transport (9 atoms, 5 bands, 600 irreducible k-points): 8 s on 4 vCPUs (AMD EPYC).", "Together these used 17 vCPU-minutes."]}}